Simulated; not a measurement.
{"formula": "PtO2", "space_group": "P-3m1", "property": "relaxed structure and formation energy", "method": {"name": "r²SCAN+rVV10", "program": "our DFT code", "known_error": "On layered crystals in our tests, it missed measured formation enthalpies by 0.08 eV per atom and volumes by 1.9% on average. Its competing phases and elements may have used any of our builds. Put on one zero, their energies agreed within 0.13 meV per atom in nine of ten, but about one magnetic run in fifty ended in another state."}, "notes": ["A learned potential took the relaxation's first steps, and DFT finished it. No distortion of lower symmetry was looked for, except any that an order of spins or orbitals brings, so the crystal may be unstable against one.", "The values with spin–orbit coupling rest on a further run, with no atom moved. All the others leave it out. In our tests on six compounds, our DFT code and VASP differed by 0.01 eV per atom on average in the coupling's effect on the formation energy.", "The hull is built from a list of measured and predicted phases of these elements, in the same method. Most of those were relaxed by a learned potential and then loosely by DFT, which in a few left the potential's cell as it was.", "In our tests the cohesive energies of 22 transition metals missed by 0.4 eV per atom on average, and a compound carries its elements' errors in proportion.", "The formation energy is relative to fcc Pt and O₂ molecules.", "A real form can lie above another if it is made at high pressure or temperature. DFT can also misrank two forms, as r²SCAN puts rutile above anatase, and hcp Co above bcc.", "In our tests on compounds of Rh, Ir, Pd, Pt or Au with oxygen or a halogen, the gap in r²SCAN+rVV10 was typically 30 to 50% narrower than HSE06's, which may itself be too wide."], "structure": {"cell": {"a": 3.122, "c": 4.024}, "sites": [["Pt", "1a", 0, 0, 0], ["O", "2d", "1/3", "2/3", 0.2308]], "relaxed_in": "r²SCAN+rVV10", "before_relaxation": {"source": "a calculated one from the Materials Project", "space_group": "P-3m1", "cell": {"a": 3.135, "c": 4.167}, "sites": [["Pt", "1a", 0, 0, 0], ["O", "2d", "1/3", "2/3", 0.2241]]}}, "values": {"formation_energy_eV_per_atom": -0.602, "energy_above_hull_meV_per_atom": 69, "cohesive_energy_eV_per_atom": 4.54, "band_gap_eV": 1.67, "gap_is_direct": false, "least_direct_gap_eV": 2.31, "density_g_per_cm3": 11.1, "volume_Å3_per_atom": 11.32, "magnetic_order": "none", "formation_energy_with_spin_orbit_eV_per_atom": -0.628, "band_gap_with_spin_orbit_eV": 1.7, "least_direct_gap_with_spin_orbit_eV": 2.29, "dimensions_of_bonding": 2, "is_polar": false, "nearest_neighbours_Å": {"Pt–O": 2.03}, "neighbours": {"Pt": "6 O at 2.03 Å [PtO₆ octahedron, angles 79 to 101°]", "O": "3 Pt at 2.03 Å"}, "shortest_distances_of_other_pairs_Å": {"Pt–Pt": 3.12}, "lowest_mixture_of_other_formulas": [{"formula": "Pt3O4", "space_group": "Pm-3n", "share_of_atoms": 0.778, "formation_energy_eV_per_atom": -0.594, "structure_is_from": "the Materials Project"}, {"formula": "O2", "space_group": "C2/m", "share_of_atoms": 0.222, "formation_energy_eV_per_atom": -0.068, "structure_is_from": "the Materials Project"}], "energy_above_that_mixture_meV_per_atom": -125}, "measured": ["Measured at an unlisted temperature: a = 3.100 Å and c = 4.161 Å (Hoekstra et al., Advances in Chemistry Series 98, 39, 1971; COD 1537410). The relaxed volume is 1.9% smaller. Only the cell is compared, since that entry's coordinates are uncertain.", "Measured on PtO2 (P-3m1): band gap 1.8 eV (nanostructure, quoted from Jin et al.).", "Measured on PtO2 (P-3m1): band gap 1.3 eV (film, optical).", "Measured: density 10.2 g/cm³.", "Measured on PtO2 (phase not stated): formation enthalpy -133.98 kJ/mol (298 K).", "Measured on PtO2 (phase not stated): formation enthalpy -134 kJ/mol (298 K).", "Measured on PtO2 (phase not stated): formation enthalpy -134 kJ/mol, or -0.464 eV/atom (298 K)."], "repeats": [{"of": "relaxation and ground state", "report": ["VASP relaxed PtO₂ again in r²SCAN+rVV10, from our DFT code's structure but with its own starting spins, with VASP's own PAW files and energies of the elements. Our DFT code's values are in brackets.", "It has space group P-3m1, with a = 3.123 Å (3.122 Å), c = 4.033 Å (4.024 Å).", "Formation energy: −0.611 eV per atom (−0.602).", "Volume: 11.35 Å³ per atom (11.32).", "Gap: 1.66 eV (1.67)."], "run_times": {"this_calculation": ["The learned potential PET-OMat, finite-difference Hessian to precondition DFT's relaxation, 2 runs (3 atoms): 7 s each on 4 vCPUs (Intel Xeon)."]}}], "notes_on_the_results": {"notes": ["Through its 6 O, Pt shares edges with 6 Pt.", "The strongest bonds, judged by their lengths, form layers, and the shortest contact between those is O–O at 2.82 Å.", "The crystal lies 69 meV per atom above another structure of this formula, a measured one (COD 1530633) in space group Pnnm. That structure has a formation energy of −0.671 eV per atom and 10.6 Å³ per atom, and is listed with 6 atoms in its primitive cell. On its own mesh of k-points, that structure's gap is 0.9 eV in r²SCAN+rVV10 (a full calculation, which looks between those k-points, may find it up to 1 eV narrower, or closed).", "No moments survive from a start with parallel spins.", "The band gap is indirect, from a point near k = (0.03, 0.13, 0.47) to a point near k = (0, 0.35, 0.32). The least direct gap lies at a point near k = (0, 0.27, 0.33). Here k is in the reciprocal axes of the conventional cell."]}, "run_times": {"relaxation_and_ground_state": ["Our DFT code, r²SCAN+rVV10 single point, 2 runs (3 atoms): 5 s (288 k-points, spin-polarised) and 6 s (240 k-points) on 4 vCPUs (AMD EPYC).", "Our DFT code, r²SCAN+rVV10 relaxation, 3 runs (3 atoms): from 6 s (288 k-points, 2 steps) to 7 s (1,152 k-points, 2 steps) on 4 vCPUs (AMD EPYC), summing to 20 s.", "Our DFT code, r²SCAN+rVV10 single point with band energies, 3 runs (3 atoms, 288 k-points): from 4 s (bands at 30 k-points) to 6 s (bands at 210 k-points) on 4 vCPUs (AMD EPYC), summing to 15 s.", "Our DFT code, r²SCAN+rVV10+SOC single point with band energies (3 atoms, 240 k-points, bands at 13 k-points): 8 s on 4 vCPUs (AMD EPYC).", "Together these used 3.6 vCPU-minutes."]}}